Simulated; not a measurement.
{"material": "Fm-3m Co₂MnGe(111) on P6₃/mmc Ti₂AlC(0001)", "family": "joints between two conductors", "design": {"substrate": "Ti2AlC", "film": "Co2MnGe", "fit": 1}, "method": "Our DFT code. r²SCAN+rVV10 with PAW at 480 eV and a dipole correction, on two stoichiometric slabs that meet at one interface, in vacuum. Each slab is about 12 Å thick. The learned potential PET-MAD, with D3, thins the strained film, relaxes each slab's far face, and searches the placings of a few stored endings. It moves a magnetic metal, and some other magnets, only as a whole, and those thin as a usual metal does. For up to three pairs of endings, DFT then relaxes up to 6 Å on each side of the interface, with the rest of the film rigid, and the same atoms of each slab alone. The values are those of the pair with the highest work of separation less the cost of its two cuts, which is the potential's less what the bare slabs gain in DFT. The crystals were relaxed once beforehand in VASP's r²SCAN+rVV10, and PET-MAD ranked their faces.", "check_against_measurements": {"summary": "The works were compared with published values for 30 pairs. The 6 pairs of solid elements, whose values rest on estimated surface energies, were 0.27 J/m² off (root mean square), but the 24 of a metal on a carbide, nitride or boride, mostly measured as liquid drops and then raised by 28% (the median by which the solid metals' calculated surface energies exceed their liquids' measured surface tensions), were 1.3 J/m² too high on average, and their differences hardly beat predicting none (1.15 against 1.26 J/m²). The work functions of 41 faces, nearly all of elements, were 0.31 eV off, and 0.11 eV too low on average. Works between other compounds, and the distance, are unchecked. About a fifth of the library was added after this comparison: most of its magnets, ordered alloys and semimetals, every crystal of over 24 atoms, and those with Pr, Nd or a noble gas.", "properties": {"work of separation": {"bar": "missed, with an error in a change of 1.18 J/m², against a bar of 0.45 and 1.44 for predicting no change", "least_change_taken_as_resolved": "1.45 J/m²"}, "contact potential": {"bar": "missed, with an error in a change of 0.41 eV, against a bar of 0.30 and 0.82 for predicting no change", "least_change_taken_as_resolved": "0.45 eV"}}}, "no_result": "The electrons did not reach self-consistency.", "run_times": ["structure search with the learned potential PET-MAD and D3 (120 atoms): 123 s on 16 vCPUs (Intel Xeon).", "r²SCAN+rVV10 relaxation of a slab in our DFT code, with no result: 3,789 s on 16 vCPUs (AMD EPYC).", "r²SCAN+rVV10 relaxation of a slab in our DFT code, 6 runs (56 to 120 atoms): 53 to 1,741 s each on 16 vCPUs (AMD EPYC).", "r²SCAN+rVV10 single point of a slab in our DFT code, 4 runs (56 to 64 atoms): 44 to 90 s each on 16 vCPUs (AMD EPYC).", "r²SCAN+rVV10 single point of a slab in our DFT code, 3 runs (64 to 120 atoms): 111 to 688 s each on 60 vCPUs (AMD EPYC, Intel Xeon)."]}